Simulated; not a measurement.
{"formula": "La2MgRh2", "space_group": "Immm", "property": "electric field gradients and quadrupole couplings", "method": {"name": "r²SCAN", "program": "dft", "known_error": "In our tests on 74 crystals, 83 quadrupole couplings of various elements lay typically 10% from the measured ones, and within 25% four times in five, though small ones can be far off."}, "notes": ["The gradients are for atoms at rest. Vzz is the tensor's principal value of largest size. A coupling is the size of eQVzz/h, for the isotope's tabulated quadrupole moment Q (Stone, IAEA, INDC(NDS)-0833, 2021)."], "caution": "Some of these results are doubtful; see the notes after them.", "values": {"sites": {"La": {"Vzz_1e21_V_per_m2": 4.98, "asymmetry": 0.17, "Vzz_axis": "along b", "isotope": "139La", "quadrupole_coupling_size_MHz": 24.8, "highest_NQR_line_MHz": 5.29}, "Mg": {"Vzz_1e21_V_per_m2": 2.88, "asymmetry": 0.48, "isotope": "25Mg", "quadrupole_coupling_size_MHz": 13.9, "highest_NQR_line_MHz": 3.99}, "Rh": {"Vzz_1e21_V_per_m2": -9.42, "asymmetry": 0.97}}}, "structure": {"cell": {"a": 4.379, "b": 6.111, "c": 8.641}, "sites": [["La", "4i", 0, 0, 0.3017], ["Mg", "2b", 0, 0.5, 0.5], ["Rh", "4g", 0, 0.2596, 0]], "relaxed_in": "r²SCAN", "starting_structure": "a calculated one from the Alexandria database"}, "ground_state": {"method": "r²SCAN", "program": "dft", "energy_above_hull_meV_per_atom": 57, "magnetic_order": "none"}, "notes_on_the_results": {"notes": ["At Mg and Rh, a coarser mesh of k-points may change the gradient by up to a quarter, or by 0.04 × 10²¹ V/m² where it is small.", "Where the asymmetry is near 1, Vzz's sign and axis say little."]}, "run_times": {"this_property": ["r²SCAN single point with electric field gradients (5 atoms, 3,600 k-points): 16 s on 16 vCPUs (AMD EPYC).", "r²SCAN single point with electric field gradients (5 atoms, 1,728 k-points): 32 s on 4 vCPUs (AMD EPYC).", "Together these used 6.4 vCPU-minutes."]}}